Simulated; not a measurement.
{"formula": "Mg3B7O13Cl", "space_group": "F-43c", "property": "relaxed structure and formation energy", "method": {"name": "r²SCAN", "program": "dft", "known_error": "On oxides and halides in our tests, it missed measured formation enthalpies by 0.07 eV per atom and volumes by 1% on average. Its competing phases and elements may have used one too. Put on one zero, their energies agreed within 0.13 meV per atom in nine of ten, but about one magnetic run in fifty ended in another state."}, "notes": ["A learned potential took the relaxation's first steps, and DFT finished it. No distortion of lower symmetry was looked for, except any that an order of spins or orbitals brings, so the crystal may be unstable against one.", "The hull is built from a list of measured and predicted phases of these elements, in the same method. Most of those were relaxed by a learned potential and then loosely by DFT, which in a few left the potential's cell as it was.", "A label such as B1 counts that element's sites, in the structure's order.", "A real form can lie above another if it is made at high pressure or temperature. DFT can also misrank two forms, as r²SCAN puts rutile above anatase, and hcp Co above bcc.", "The gap in r²SCAN is typically 20 to 30% too narrow, by our tests."], "structure": {"cell": {"a": 12.051}, "sites": [["Mg", "24c", 0, 0.25, 0.25], ["B", "24d", 0.25, 0, 0], ["B", "32e", 0.0804, 0.0804, 0.0804], ["O", "8a", 0, 0, 0], ["O", "96h", 0.0199, 0.098, 0.1808], ["Cl", "8b", 0.25, 0.25, 0.25]], "relaxed_in": "r²SCAN", "before_relaxation": {"source": "a measured one from the Crystallography Open Database", "space_group": "F-43c", "cell": {"a": 12.099}, "sites": [["Mg", "24c", 0, 0.25, 0.25], ["B", "24d", 0.25, 0, 0], ["B", "32e", 0.0808, 0.0808, 0.0808], ["O", "8a", 0, 0, 0], ["O", "96h", 0.0214, 0.0987, 0.1821], ["Cl", "8b", 0.25, 0.25, 0.25]]}}, "values": {"formation_energy_eV_per_atom": -2.715, "energy_above_hull_meV_per_atom": 8, "cohesive_energy_eV_per_atom": 6.33, "band_gap_eV": 6.91, "gap_is_direct": true, "least_direct_gap_eV": 6.91, "density_g_per_cm3": 2.98, "volume_Å3_per_atom": 9.12, "magnetic_order": "none", "dimensions_of_bonding": 3, "is_polar": false, "nearest_neighbours_Å": {"B–O": 1.43, "Mg–O": 2.03, "Mg–Cl": 3.01}, "neighbours": {"Mg": "4 O at 2.03 Å and 2 Cl at 3.01 Å [MgO₄Cl₂ octahedron, uneven bonds, angles 83 to 97°]", "B1": "4 O at 1.47 Å", "B2": "4 O (3 at 1.43 and 1 at 1.68 Å)", "O1": "4 B at 1.68 Å", "O2": "2 B at 1.43 and 1.47 Å (116° apart) and 1 Mg at 2.03 Å", "Cl": "6 Mg at 3.01 Å"}, "shortest_distances_of_other_pairs_Å": {"Mg–B": 3.01}, "lowest_mixture_of_other_formulas": [{"formula": "MgB4O7", "space_group": "Pbca", "share_of_atoms": 0.75, "formation_energy_eV_per_atom": -2.694, "structure_is_from": "the Materials Project"}, {"formula": "Mg2B2O5", "space_group": "P2_1/c", "share_of_atoms": 0.188, "formation_energy_eV_per_atom": -2.85, "structure_is_from": "the Materials Project"}, {"formula": "MgCl2", "space_group": "R-3m", "share_of_atoms": 0.062, "formation_energy_eV_per_atom": -2.164, "structure_is_from": "the Materials Project"}], "energy_above_that_mixture_meV_per_atom": -25}, "measured": ["Measured at 673 K: a = 12.099 Å (Sueno et al., American Mineralogist 58, 691, 1973; COD 9000373). That crystal was hot, and may have another form when cold. The relaxed one has no thermal expansion. The relaxed volume is 1.2% smaller. In the measured cell, the relaxed fractional coordinates put every atom within 0.03 Å of its measured place.", "Measured on Mg3B7O13Cl (boracite, Pca21): density 2.9 g/cm³ (specific gravity, rounded).", "Measured on Mg3ClB7O13 (boracite, orthorhombic, Pca21): density 2.95 g/cm³ (printed as specific gravity).", "Measured on Mg3B7O13Cl (boracite, Pca21): density 2.95 g/cm³.", "Measured: volume 9.23 Å³/atom (diffraction)."], "notes_on_the_results": {"notes": ["Through its 4 O and 2 Cl, Mg shares corners with 10 Mg (Mg–Cl–Mg 90 to 180°) and 8 B. Through its 4 O, B1 shares corners with 4 Mg and 4 B (B–O–B 116°). Through its 4 O, B2 shares corners with 3 Mg and 6 B (B–O–B 109 to 116°).", "The formation energy is relative to hcp Mg, α-rhombohedral B, O₂ molecules and Cl₂ molecules.", "The crystal lies 8 meV per atom above another structure of this formula, one from the Materials Project in space group Pca2_1. That structure has a formation energy of −2.723 eV per atom and 9.2 Å³ per atom, and is listed with 96 atoms in its primitive cell. On its own mesh of k-points, that structure's gap is 6.7 eV in r²SCAN. The Materials Project or the COD lists a sample in that space group.", "The relaxed crystal is itself among the listed phases, one from the Materials Project, and the Materials Project or the COD lists a sample in its space group.", "No moments survive from a start with parallel spins.", "The band gap is direct, at Γ."]}, "run_times": {"relaxation_and_ground_state": ["The learned potential PET-MAD, first guess at the structure, which DFT may not use (48 atoms): 16 s on 4 vCPUs (AMD EPYC).", "r²SCAN single point (48 atoms, 3×3×3 k-mesh, spin-polarised): 30 s on 4 vCPUs (AMD EPYC).", "r²SCAN relaxation, 2 runs (48 atoms): 14 s (5×5×5 k-mesh, 2 steps) and 15 s (3×3×3 k-mesh, 6 steps) on 16 vCPUs (AMD EPYC).", "r²SCAN single point with band energies (48 atoms, 3×3×3 k-mesh, bands at 22 k-points): 15 s on 16 vCPUs (AMD EPYC).", "r²SCAN single point with band energies (48 atoms, 3×3×3 k-mesh, bands at 2 k-points): 19 s on 4 vCPUs (AMD EPYC).", "Together these used 16 vCPU-minutes."]}}